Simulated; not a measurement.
{"material": "amorphous SiO₂/largely crystalline HfO₂ with an oxide layer of 75% Nd and 25% Dy", "family": "dipole layers between amorphous silica and largely crystalline hafnia", "design": {"dopant": "Dy", "codopant": "Nd", "share": 75}, "added_cations_1e14_per_cm2": {"Dy": 1.81, "Nd": 5.44}, "method": "Learned potentials made this structure. NEP89 quenched the two films, and PET-MAD relaxed them, and then, with every mass set to 25 u, melted the middle of the stack at 5000 K, held it at 3200 K for 4.5 ps, cooled it to 1400 K in 9 ps and then to 100 K, and relaxed it. r²SCAN in our DFT code at 500 eV (PAW, Γ point, dipole correction) then relaxed it for up to 12 steps, towards 0.12 eV/Å. Atoms tagged 0 stayed where the potentials put them, and those tagged 2 moved as one body. The undoped stacks' and crystalline oxides' values were calculated beforehand in our DFT code, with the same PAW files. A threshold shift is the vacuum step of a blank, which is the same stack with a layer of HfO₂, less this stack's. The learned potential is poor for open 4f shells, so it melted Y in place of Dy, and only the DFT relaxation tells the two apart. There Dy is trivalent, with its 4f electrons held in the core, so their levels are left out of the gap. The learned potential is poor for open 4f shells, so it melted La in place of Nd, and only the DFT relaxation tells the two apart. There Nd is trivalent, with its 4f electrons held in the core, so their levels are left out of the gap.", "check_against_measurements": "This method missed its check: for six elements, differences between mean shifts were 0.32 V off, where 0.25 was allowed and predicting no change gives 0.44. That supports a large change's direction, and not its size. The other quantities are unchecked. Measured with Dy alone, in other stacks: about −0.25 V from a 1 nm cap, of which an unknown share reached the interface (Van Elshocht et al., Journal of Vacuum Science and Technology B 27, 209, 2009). No measured shift was compared for Nd.", "limits": "There is no silicon channel, gate metal or fixed charge, and the layer was put at the interface by hand. The potentials have no explicit long-range electrostatics. PET-MAD's energies favour large dipoles more than r²SCAN's do, so it probably exaggerates differences between layers. The slab's free faces can set its gap. The melt's height is fixed by an assumed volume for each oxide, which the added thickness mostly repeats.", "note": "This is one small glass. Its step scatters from glass to glass by 0.6 to 1.2 V, depending on the layer, so only the mean of many is a prediction. A state's shares are as our DFT code divides it among the atoms, and another division would give other shares.", "caution": "Some of these results are doubtful; see the notes after them.", "zero_of_the_shifts": "The blank only adds HfO₂ to HfO₂, which should shift nothing, yet its vacuum step lies 0.26 ± 0.05 V from that of the stack with no layer, for an unknown cause. So the zero of these shifts is unsure by about that much, and those from the blank were mostly more negative than the measured ones.", "threshold_shift_of_all_cells_V": {"mean": -0.584, "standard_error": 0.072, "cells": 128, "mean_from_the_stack_with_no_layer": -0.319}, "r2SCAN": {"vacuum_step_hafnia_less_silica_eV": -0.207, "slab_gap_eV": 3.805, "highest_filled_state_shares": {"O": 0.96, "Si": 0.0, "Hf": 0.04, "Dy": 0.0, "Nd": 0.0}, "lowest_empty_state_shares": {"O": 0.46, "Si": 0.01, "Hf": 0.28, "Dy": 0.01, "Nd": 0.23}, "threshold_shift_V": -0.527, "largest_force_left_eV_per_angstrom": 0.098, "dopants": {"Dy": {"effective_coordination_number": 5.28, "oxygen_bond_angstrom": 2.261, "share_of_its_oxygens_on_Si": 0.25, "share_of_its_oxygens_on_Hf": 0.58}, "Nd": {"effective_coordination_number": 5.44, "oxygen_bond_angstrom": 2.379, "share_of_its_oxygens_on_Si": 0.43, "share_of_its_oxygens_on_Hf": 0.6}}, "Si_O_Si_bridges": 42, "oxygens_on_one_Si": 12, "O_O_bonds": 0}, "structure_from_the_learned_potentials": {"cell_angstrom": [10.5, 10.5, 30.0], "elements": "O O Si O O O O O O O Si O O O Si Si O O Si Si O O Si Si O O Si O Si Si O Si Si Si Si Si O Si Si O Si O Si O O O O O Si O O O O O O Si O O O O O O O Si O O Si O O O O O O Hf Hf Hf O O O Hf O O O O O Hf O O O Hf Hf Hf O O O Hf O O O O O Hf O O O O O O O Hf O O O O Hf O Hf O O Hf Hf O O O Hf O O O O O Hf O Hf Hf Hf Hf O Hf O O O Hf O Hf Dy Nd O Nd Nd Nd O O O O O Nd Nd Dy O O O O O O", "tags": "10100010110100101111011010000011100011111111101011110000100000100001011122112221211122111112122221211212212122121111121221112222222111121112222111111111111111111111", "positions_angstrom": [[8.245, 8.861, 10.211], [10.096, 2.97, 6.328], [0.853, 9.306, 11.235], [10.276, 7.886, 8.451], [8.275, 9.634, 7.808], [0.673, 5.413, 7.569], [6.528, 2.984, 10.458], [6.567, 9.819, 5.663], [1.501, 6.465, 10.004], [2.493, 6.395, 15.457], [7.968, 6.648, 6.677], [4.445, 10.48, 15.516], [10.433, 0.871, 7.872], [6.603, 4.826, 8.669], [4.556, 5.058, 11.922], [10.237, 1.318, 6.318], [3.4, 6.133, 11.621], [4.993, 1.003, 10.944], [8.154, 9.023, 14.452], [2.779, 7.325, 10.77], [8.426, 7.992, 5.821], [2.886, 0.776, 12.382], [5.273, 9.457, 14.558], [3.906, 7.888, 8.227], [3.87, 8.115, 9.837], [9.047, 0.356, 5.693], [1.273, 0.52, 8.703], [5.052, 3.951, 6.847], [8.095, 9.594, 6.195], [8.754, 8.41, 8.759], [4.993, 9.739, 12.975], [7.692, 6.619, 16.017], [1.59, 1.406, 11.612], [2.573, 0.771, 6.163], [4.541, 2.48, 7.298], [5.128, 10.182, 6.328], [0.526, 0.22, 11.94], [8.754, 5.474, 12.318], [8.618, 8.363, 11.704], [8.063, 6.916, 12.041], [4.985, 2.512, 10.373], [7.717, 7.469, 14.621], [4.518, 0.692, 12.447], [4.11, 3.591, 11.27], [2.186, 8.503, 11.691], [2.347, 10.496, 7.599], [6.815, 9.863, 14.993], [4.578, 6.407, 8.078], [6.932, 4.544, 10.207], [8.415, 4.738, 10.815], [5.914, 5.431, 11.126], [1.209, 2.784, 12.267], [7.896, 7.128, 8.246], [5.435, 1.147, 7.01], [3.135, 2.264, 6.502], [9.962, 4.317, 7.29], [8.154, 9.383, 12.852], [4.354, 2.448, 8.904], [2.32, 7.533, 7.988], [6.473, 6.124, 6.32], [8.878, 5.3, 6.567], [1.109, 0.936, 5.482], [6.522, 5.428, 15.988], [0.96, 6.769, 8.463], [9.624, 3.639, 8.737], [4.681, 8.892, 7.213], [5.628, 5.337, 7.47], [1.656, 1.623, 9.919], [3.78, 10.468, 5.404], [10.221, 8.262, 11.609], [4.898, 1.834, 13.498], [1.03, 9.712, 9.665], [5.757, 5.69, 22.586], [7.012, 2.188, 24.167], [0.805, 4.972, 20.463], [5.196, 2.478, 20.398], [8.48, 5.692, 22.772], [5.758, 2.188, 22.585], [5.72, 0.439, 24.542], [3.82, 5.653, 19.502], [5.718, 7.445, 24.541], [8.472, 0.742, 17.485], [6.613, 2.397, 16.265], [2.102, 4.823, 18.676], [0.465, 3.94, 24.533], [9.596, 7.44, 23.06], [5.905, 5.552, 19.083], [2.077, 6.598, 20.362], [9.737, 7.598, 21.022], [4.369, 5.892, 15.472], [8.352, 9.04, 20.438], [7.014, 9.187, 24.167], [6.229, 1.925, 18.747], [3.232, 2.191, 22.781], [5.76, 9.185, 22.584], [9.595, 3.94, 23.059], [0.466, 0.44, 24.534], [7.4, 7.236, 20.132], [8.482, 9.189, 22.773], [7.962, 4.202, 18.314], [9.602, 9.089, 18.931], [4.344, 7.443, 23.071], [9.583, 0.411, 20.91], [8.162, 7.438, 24.59], [2.907, 3.94, 24.593], [4.438, 7.67, 20.256], [5.719, 3.942, 24.542], [9.47, 4.141, 20.89], [8.159, 3.94, 24.586], [1.757, 9.189, 24.167], [1.387, 3.027, 20.252], [0.465, 7.44, 24.534], [4.245, 6.61, 17.585], [1.81, 9.519, 20.08], [7.803, 5.197, 20.058], [4.548, 9.358, 18.117], [1.073, 0.981, 20.459], [0.508, 5.684, 22.577], [10.248, 5.93, 19.082], [1.758, 5.688, 24.166], [7.014, 5.69, 24.167], [1.066, 7.98, 17.554], [6.796, 9.579, 19.294], [0.446, 1.34, 18.654], [9.595, 0.441, 23.061], [3.23, 9.193, 22.781], [2.906, 0.441, 24.596], [3.23, 5.692, 22.78], [0.505, 2.188, 22.579], [8.161, 0.439, 24.588], [4.346, 0.441, 23.072], [6.878, 3.539, 20.663], [6.02, 3.824, 17.502], [0.622, 7.845, 19.516], [5.957, 7.69, 18.711], [4.346, 3.943, 23.07], [4.749, 0.523, 21.011], [3.825, 9.657, 19.938], [9.133, 6.011, 16.249], [0.507, 9.185, 22.579], [8.478, 2.189, 22.773], [1.759, 2.19, 24.165], [2.904, 7.44, 24.594], [2.31, 2.806, 18.39], [6.42, 0.314, 17.217], [2.923, 8.708, 16.401], [1.646, 3.118, 16.562], [0.702, 5.559, 16.713], [6.465, 3.373, 14.247], [8.608, 2.117, 19.265], [4.833, 7.949, 14.942], [3.011, 1.141, 19.371], [4.767, 5.058, 13.515], [9.45, 9.437, 15.229], [4.465, 3.944, 15.948], [0.423, 4.186, 10.568], [2.778, 1.862, 14.98], [10.279, 10.153, 17.06], [7.148, 7.692, 17.129], [10.344, 5.434, 12.294], [4.114, 4.126, 20.948], [8.095, 4.618, 13.469], [1.727, 0.196, 16.026], [4.276, 3.486, 18.578]]}, "structure_after_r2SCAN": {"cell_angstrom": [10.5, 10.5, 30.0], "elements": "O O Si O O O O O O O Si O O O Si Si O O Si Si O O Si Si O O Si O Si Si O Si Si Si Si Si O Si Si O Si O Si O O O O O Si O O O O O O Si O O O O O O O Si O O Si O O O O O O Hf Hf Hf O O O Hf O O O O O Hf O O O Hf Hf Hf O O O Hf O O O O O Hf O O O O O O O Hf O O O O Hf O Hf O O Hf Hf O O O Hf O O O O O Hf O Hf Hf Hf Hf O Hf O O O Hf O Hf Dy Nd O Nd Nd Nd O O O O O Nd Nd Dy O O O O O O", "tags": "10100010110100101111011010000011100011111111101011110000100000100001011122112221211122111112122221211212212122121111121221112222222111121112222111111111111111111111", "positions_angstrom": [[8.24, 8.841, 10.222], [10.096, 2.97, 6.328], [0.791, 9.309, 11.218], [10.276, 7.886, 8.451], [8.275, 9.634, 7.808], [0.673, 5.413, 7.569], [6.46, 2.968, 10.472], [6.567, 9.819, 5.663], [1.478, 6.463, 10.01], [2.312, 6.367, 15.502], [7.968, 6.648, 6.677], [4.292, 10.423, 15.593], [10.433, 0.871, 7.872], [6.603, 4.826, 8.669], [4.502, 5.061, 11.948], [10.237, 1.318, 6.318], [3.37, 6.163, 11.639], [4.839, 1.024, 11.024], [8.011, 8.911, 14.529], [2.753, 7.344, 10.779], [8.426, 7.992, 5.821], [2.74, 0.9, 12.516], [5.098, 9.406, 14.609], [3.906, 7.888, 8.227], [3.853, 8.117, 9.836], [9.047, 0.356, 5.693], [1.273, 0.52, 8.703], [5.052, 3.951, 6.847], [8.095, 9.594, 6.195], [8.754, 8.41, 8.759], [4.81, 9.757, 13.038], [7.557, 6.455, 16.082], [1.485, 1.439, 11.602], [2.573, 0.771, 6.163], [4.541, 2.48, 7.298], [5.128, 10.182, 6.328], [0.445, 0.226, 11.901], [8.617, 5.434, 12.337], [8.57, 8.335, 11.737], [7.974, 6.9, 12.053], [4.91, 2.514, 10.407], [7.584, 7.353, 14.703], [4.371, 0.736, 12.541], [4.034, 3.606, 11.281], [2.145, 8.532, 11.676], [2.347, 10.496, 7.599], [6.652, 9.742, 15.038], [4.578, 6.407, 8.078], [6.871, 4.526, 10.218], [8.362, 4.751, 10.785], [5.846, 5.419, 11.119], [1.009, 2.827, 12.147], [7.896, 7.128, 8.246], [5.435, 1.147, 7.01], [3.135, 2.264, 6.502], [9.962, 4.317, 7.29], [8.093, 9.303, 12.93], [4.354, 2.448, 8.904], [2.32, 7.533, 7.988], [6.473, 6.124, 6.32], [8.878, 5.3, 6.567], [1.109, 0.936, 5.482], [6.35, 5.289, 16.032], [0.96, 6.769, 8.463], [9.624, 3.639, 8.737], [4.681, 8.892, 7.213], [5.628, 5.337, 7.47], [1.681, 1.593, 9.915], [3.78, 10.468, 5.404], [10.18, 8.255, 11.638], [4.8, 1.843, 13.603], [0.987, 9.701, 9.646], [5.488, 5.528, 22.635], [6.742, 2.026, 24.216], [0.5, 4.927, 20.513], [4.841, 2.264, 20.423], [8.211, 5.53, 22.821], [5.488, 2.026, 22.634], [5.45, 0.277, 24.591], [3.563, 5.56, 19.63], [5.449, 7.283, 24.59], [8.313, 0.717, 17.593], [6.383, 2.297, 16.342], [1.895, 4.741, 18.758], [0.196, 3.778, 24.582], [9.327, 7.278, 23.109], [5.598, 5.432, 19.177], [1.82, 6.527, 20.47], [9.491, 7.427, 21.05], [4.172, 5.846, 15.556], [8.119, 8.89, 20.471], [6.745, 9.025, 24.216], [6.005, 1.769, 18.841], [2.963, 2.029, 22.83], [5.491, 9.023, 22.633], [9.325, 3.778, 23.108], [0.196, 0.278, 24.583], [7.092, 7.121, 20.241], [8.212, 9.027, 22.822], [7.663, 4.094, 18.494], [9.378, 8.98, 18.973], [4.075, 7.281, 23.12], [9.306, 0.312, 20.956], [7.892, 7.276, 24.639], [2.637, 3.778, 24.642], [4.182, 7.543, 20.318], [5.449, 3.78, 24.591], [9.162, 4.042, 20.918], [7.89, 3.778, 24.635], [1.487, 9.027, 24.216], [1.083, 3.004, 20.353], [0.195, 7.278, 24.583], [4.052, 6.546, 17.606], [1.527, 9.478, 20.136], [7.387, 5.047, 20.277], [4.27, 9.259, 18.206], [0.818, 0.949, 20.581], [0.238, 5.522, 22.626], [10.117, 5.88, 19.031], [1.489, 5.526, 24.215], [6.744, 5.528, 24.216], [0.934, 7.924, 17.611], [6.61, 9.434, 19.269], [0.233, 1.331, 18.757], [9.326, 0.279, 23.11], [2.96, 9.031, 22.83], [2.636, 0.279, 24.645], [2.961, 5.53, 22.829], [0.235, 2.026, 22.628], [7.892, 0.277, 24.638], [4.077, 0.279, 23.122], [6.522, 3.364, 20.77], [5.795, 3.686, 17.603], [0.4, 7.769, 19.55], [5.724, 7.578, 18.749], [4.077, 3.78, 23.119], [4.561, 0.306, 21.069], [3.535, 9.514, 20.02], [8.979, 5.788, 16.255], [0.237, 9.023, 22.628], [8.208, 2.027, 22.822], [1.489, 2.028, 24.214], [2.635, 7.278, 24.644], [2.022, 2.733, 18.493], [6.295, 0.232, 17.278], [2.772, 8.645, 16.46], [1.482, 3.115, 16.626], [0.582, 5.529, 16.816], [6.265, 3.411, 14.379], [8.322, 2.046, 19.424], [4.625, 7.905, 14.984], [2.783, 1.154, 19.655], [4.675, 5.036, 13.544], [9.267, 9.363, 15.358], [4.256, 3.867, 15.949], [0.311, 4.287, 10.596], [2.761, 1.829, 15.188], [10.125, 10.131, 17.173], [6.993, 7.476, 17.228], [10.202, 5.444, 12.363], [3.825, 3.98, 20.977], [7.874, 4.518, 13.378], [1.628, 0.168, 16.228], [4.028, 3.282, 18.583]]}, "notes_on_the_results": {"known_limit": "Where our DFT code holds a lanthanide's 4f shell in the core, it uses pslibrary's PAW files with an added f projector. That projector was set by agreement with VASP, so a repeat in VASP isn't wholly independent. "}, "run_times": ["melt and quench of 2 cells with the learned potential PET-MAD, 64 runs (164 atoms): 2,217 to 6,336 s each on 4 vCPUs (AMD EPYC, Intel Xeon).", "r²SCAN relaxation in our DFT code, 128 runs (164 atoms): 153 to 1,060 s each on 16 vCPUs (AMD EPYC, Intel Xeon).", "HSE06 single point in our DFT code, 4 runs (164 atoms): 430 to 1,171 s each on 16 vCPUs (AMD EPYC, Intel Xeon)."]}